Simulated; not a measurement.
{"formula": "YCo4Zn8", "space_group": "I4/mmm", "property": "plasma frequency and Fermi velocity", "method": {"name": "r²SCAN", "program": "The DFT code and BoltzTraP2 26.3.1", "known_error": "In our tests on 28 metals, its plasma frequencies missed the measured ones by 13% in the median and were mostly too high, most of all in the magnets Fe and FeSn, at 1.7 and 2.6 times the measured."}, "notes": ["BoltzTraP2 interpolated the bands from 4973 irreducible k-points. The sums over the Fermi surface are at 300 K, without spin–orbit coupling. The plasma frequency is Drude's, unscreened. All electrons are taken to have one mean free path λ, which isn't calculated. Correlations that make electrons heavier are left out.", "These are the figures of the magnetic order that is given, and can change much with that order.", "The remaining notes are on the crystal's structure and ground state.", "r²SCAN puts the magnetic metals Cr, Fe and Co too low in energy beside many of their compounds, so one that has been made can seem unstable, most of all where that element is among its competing phases.", "r²SCAN can give a metal moments that are too large, or that the real one lacks, and can choose the wrong order."], "structure": {"cell": {"a": 8.651, "c": 4.858}, "sites": [["Y", "2a", 0, 0, 0], ["Co", "8f", 0.25, 0.25, 0.25], ["Zn", "8i", 0.3407, 0, 0], ["Zn", "8j", 0.2724, 0.5, 0]], "relaxed_in": "r²SCAN", "starting_structure": "a calculated one from the Alexandria database"}, "values": {"plasma_frequency_eV": 3.98, "rms_fermi_velocity_1e5_m_per_s": 4.72, "resistivity_times_mean_free_path_1e-16_ohm_m2": 16.7, "lowest_plasma_frequency_eV": 3.21, "highest_plasma_frequency_eV": 4.31, "resistivity_times_mean_free_path_along_best_axis_1e-16_ohm_m2": 14.3, "resistivity_times_mean_free_path_along_worst_axis_1e-16_ohm_m2": 25.2, "spin_polarisation_of_current_percent": 49}, "ground_state": {"method": "r²SCAN", "program": "dft", "energy_above_hull_meV_per_atom": 27, "magnetic_order": "ferromagnetic"}, "notes_on_the_results": {"notes": ["The plasma frequency is 4.31 eV in the ab plane and 3.21 along c, with a root mean square of 3.98.", "The resistivity times λ is 14.3 × 10⁻¹⁶ Ω m² in the ab plane and 25.2 along c, with a harmonic mean of 16.7.", "The mean plasma frequency is 3.44 eV for the majority spin and 2.00 eV for the minority spin, which add in squares. In these sums the two spins have 0.19 and 0.19 states per eV and atom, with root-mean-square velocities of 5.74 and 3.37 × 10⁵ m/s. With one relaxation time, the current's spin polarisation is 49%, in favour of the majority spin."]}, "run_times": {"this_property": ["r²SCAN single point with band energies, 22 runs (13 atoms, 640 k-points, spin-polarised): from 24 s (bands at 51 k-points) to 63 s (bands at 622 k-points) on 16 vCPUs (AMD EPYC), summing to 16 min.", "BoltzTraP2, band interpolation and Boltzmann transport, 5 runs (13 atoms, 15 bands): from 8 s (51 irreducible k-points) to 43 s (1,881 irreducible k-points) on 4 vCPUs (AMD EPYC), summing to 94 s.", "BoltzTraP2, band interpolation and Boltzmann transport (13 atoms, 15 bands, 4,973 irreducible k-points): 2.1 min on 32 vCPUs (AMD EPYC).", "Together these used 5.5 vCPU-hours."]}}